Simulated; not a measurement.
{"formula": "MgCd4Se5", "space_group": "R3m", "property": "quasiparticle band gap", "method": {"name": "G₀W₀ from r²SCAN, without phonons or spin–orbit coupling, but for the values that name the coupling", "program": "dft", "known_error": "In our tests on 44 semiconductors without heavy atoms, none an oxide, G₀W₀ from r²SCAN missed the measured band gap by 0.15 eV on average, and was more often too wide."}, "notes": ["For the gap with spin–orbit coupling, each band edge is moved as the coupling moves it in r²SCAN.", "The DFT code gives the quasiparticle levels, and our own scripts extrapolate them in plane waves and k-points and interpolate them onto a denser mesh of k-points."], "values": {"band_gap_eV": 2.04, "gap_type": "direct", "valence_top_at": "Γ", "conduction_bottom_at": "Γ", "least_direct_gap_eV": 2.04, "numerical_error_eV": 0.06, "quasiparticle_weight_at_valence_top": 0.77, "quasiparticle_weight_at_conduction_bottom": 0.81, "gap_between_the_same_states_in_r²SCAN_eV": 1.33, "gap_between_the_same_states_with_bare_exchange_eV": 7.0, "band_gap_with_spin_orbit_eV": 1.93, "least_direct_gap_with_spin_orbit_eV": 1.93}, "structure": {"cell": {"a": 4.292, "c": 52.504}, "sites": [["Mg", "3a", 0, 0, 0], ["Cd", "3a", 0, 0, 0.1998], ["Cd", "3a", 0, 0, 0.3982], ["Cd", "3a", 0, 0, 0.6005], ["Cd", "3a", 0, 0, 0.7991], ["Se", "3a", 0, 0, 0.1495], ["Se", "3a", 0, 0, 0.3478], ["Se", "3a", 0, 0, 0.5503], ["Se", "3a", 0, 0, 0.7488], ["Se", "3a", 0, 0, 0.9512]], "relaxed_in": "r²SCAN+rVV10", "starting_structure": "a calculated one from the Alexandria database"}, "ground_state": {"method": "r²SCAN+rVV10", "program": "dft", "energy_above_hull_meV_per_atom": 7, "band_gap_eV": 1.28, "magnetic_order": "none"}, "notes_on_the_results": {"notes": ["G₀W₀ starts from r²SCAN without rVV10, whose gap on this structure is 1.33 eV.", "On 49 k-points, with the screening and the empty bands cut off at 100 eV, G₀W₀'s gap is an unconverged 1.88 eV. Extrapolating the mesh, from 25 and 49 points, changes that by +0.04 eV. Extrapolating the basis, by runs with harder PAW files and cutoffs of up to 260 eV on a coarser mesh, and by a remainder that is fitted to higher cutoffs in small cells, changes it by +0.12 eV. The numerical error is about ±0.06 eV, mostly from the basis."]}, "run_times": {"this_property": ["G₀W₀@r²SCAN quasiparticle energies with their ground state, 3 runs (10 atoms): from 34 s (25 k-points, 719 bands, 100 eV screening cutoff) to 59 s (49 k-points, 719 bands, 100 eV screening cutoff) on 16 vCPUs (AMD EPYC), summing to 2.5 min.", "G₀W₀@r²SCAN quasiparticle energies with their ground state, 3 runs (10 atoms, 4 k-points): from 20 s (719 bands, 100 eV screening cutoff) to 51 s (1,428 bands, 165 eV screening cutoff) on 4 vCPUs (AMD EPYC), summing to 1.7 min.", "r²SCAN+rVV10 single point with band energies (10 atoms, 49 k-points, bands at 7 k-points): 15 s on 4 vCPUs (AMD EPYC).", "r²SCAN single point, 2 runs (10 atoms): 8 s (49 k-points) and 16 s (169 k-points) on 4 vCPUs (AMD EPYC).", "r²SCAN single point with band energies, 2 runs (10 atoms, 49 k-points): 11 s (bands at 3 k-points) and 13 s (bands at 28 k-points) on 4 vCPUs (AMD EPYC).", "r²SCAN+SOC single point with band energies (10 atoms, 49 k-points, with a search for the band edges over many further k-points): 25 s on 16 vCPUs (AMD EPYC).", "Together these used 58 vCPU-minutes."]}}